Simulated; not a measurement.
{"formula": "FrTaF6", "space_group": "R-3", "property": "electric field gradients and quadrupole couplings", "method": {"name": "r²SCAN", "program": "dft", "known_error": "In our tests on 74 crystals, 83 quadrupole couplings of various elements lay typically 10% from the measured ones, and within 25% four times in five, though small ones can be far off."}, "notes": ["The gradients are for atoms at rest. Vzz is the tensor's principal value of largest size. A coupling is the size of eQVzz/h, for the isotope's tabulated quadrupole moment Q (Stone, IAEA, INDC(NDS)-0833, 2021).", "Spin–orbit coupling is left out, which can move the gradients at and beside Ta. In our tests it moved some heavy elements' by next to nothing, and Bi's in Bi₂Se₃ by over half.", "We haven't compared a gradient at Fr with measurement, so the known error doesn't cover it.", "The remaining notes are on the crystal's structure and ground state.", "Nearly all the compounds of Fr from which the hull is built are copies of like elements' compounds, so a missing competing phase is likelier than usual.", "The gap of a halide in r²SCAN is typically 25 to 35% too narrow, by our tests.", "With spin–orbit coupling a gap in r²SCAN is usually too narrow, so it needn't be nearer the real one than the gap without."], "values": {"sites": {"Fr": {"Vzz_1e21_V_per_m2": 12.1, "asymmetry": 0.0}, "Ta": {"Vzz_1e21_V_per_m2": -3.9, "asymmetry": 0.0, "Vzz_axis": "along c", "isotope": "181Ta", "quadrupole_coupling_size_MHz": 299, "highest_NQR_line_MHz": 64.1}, "F": {"Vzz_1e21_V_per_m2": 3.85, "asymmetry": 0.2}}}, "structure": {"cell": {"a": 7.99, "c": 8.283}, "sites": [["Fr", "3a", 0, 0, 0], ["Ta", "3b", 0, 0, 0.5], ["F", "18f", 0.0471, 0.2127, 0.635]], "relaxed_in": "r²SCAN", "starting_structure": "a guess, made by putting other elements into another crystal's structure, with its cell estimated from like compounds, by learned potentials and a fit to DFT's volumes"}, "ground_state": {"method": "r²SCAN", "program": "dft", "energy_above_hull_meV_per_atom": 0, "magnetic_order": "none"}, "notes_on_the_results": {"notes": ["By Löwdin's projections, Ta's d orbitals hold 2.53 electrons, and dxy + dx²−y² − (dxz + dyz)/2 − dz² is −0.02, with z along the axis of Vzz. These counts move charge from anions to cations, so they compare only between sites with like neighbours, and to about 0.03 electron. A positive imbalance makes Vzz more positive, but uneven p orbitals, which aren't counted, often outweigh it."]}, "run_times": {"this_property": ["r²SCAN single point with electric field gradients (8 atoms, 275 k-points): 7 s on 4 vCPUs (AMD EPYC).", "r²SCAN single point (8 atoms, 275 k-points): 15 s on 4 vCPUs (Intel Xeon).", "Together these used 88 vCPU-seconds."]}}